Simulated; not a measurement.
{"formula": "Mg2ZnSeS2", "space_group": "Cmc2_1", "property": "elastic stiffness", "method": {"name": "r²SCAN, from the stresses under strains of about 1% with the atoms relaxed, at 0 K", "program": "dft", "known_error": "In our tests of r²SCAN on semiconductors and insulators without moments, the bulk modulus was typically 6% from the measured one (167 crystals), and the shear modulus 4%, mostly too high (57)."}, "notes": ["The constants are the independent ones, in Voigt's notation, with x along a and y in the plane of a and b.", "The first three moduli are a polycrystal's, as Hill's means of Reuss's and Voigt's bounds, and they give the sound speeds and the Debye temperature. The hydrostatic bulk modulus is a single crystal's, in the limit of zero pressure. The minimum conductivity is Cahill's estimate of what vibrations alone would carry in the same solid fully disordered, at high temperature, and isn't the crystal's.", "An elastically stable crystal can still have unstable vibrations.", "The remaining notes are on the crystal's structure and ground state.", "The gap in r²SCAN is typically 20 to 30% too narrow, by our tests."], "structure": {"cell": {"a": 11.991, "b": 6.971, "c": 6.532}, "sites": [["Mg", "8b", 0.1706, 0.1625, 0], ["Zn", "4a", 0, 0.3251, 0.4845], ["Se", "4a", 0, 0.3421, 0.8607], ["S", "8b", 0.163, 0.1692, 0.3759]], "relaxed_in": "r²SCAN", "starting_structure": "a calculated one from the Alexandria database"}, "values": {"bulk_modulus_GPa": 61.3, "shear_modulus_GPa": 22.9, "young_modulus_GPa": 61.0, "poisson_ratio": 0.33, "elastically_stable": true, "elastic_constants_GPa": {"C11": 93.7, "C12": 48.6, "C13": 40.3, "C22": 94.3, "C23": 41.9, "C33": 102, "C44": 21.2, "C55": 19.6, "C66": 21.8}, "density_g_per_cm3": 3.13, "hydrostatic_bulk_modulus_GPa": 61.3, "bulk_modulus_bounds_GPa": [61.3, 61.3], "shear_modulus_bounds_GPa": [22.6, 23.1], "universal_anisotropy_index": 0.12, "bulk_over_shear_modulus": 2.68, "young_moduli_along_x_y_z_GPa": [64.5, 63.9, 78.4], "linear_compressibilities_along_x_y_z_per_TPa": [5.59, 5.32, 5.4], "longitudinal_sound_speed_km_per_s": 5.42, "transverse_sound_speed_km_per_s": 2.7, "mean_sound_speed_km_per_s": 3.03, "debye_temperature_K": 319, "minimum_lattice_thermal_conductivity_W_per_m_K": 0.75}, "ground_state": {"method": "r²SCAN", "program": "dft", "energy_above_hull_meV_per_atom": 36, "magnetic_order": "none"}, "run_times": {"this_property": ["r²SCAN relaxation in a fixed cell for the elastic constants, 7 runs (12 atoms, 72 k-points): from 12 s (2 steps) to 78 s (4 steps) on 4 vCPUs, summing to 5.4 min."]}}